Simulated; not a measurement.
{"formula": "KLi6TaO6", "space_group": "R-3m", "property": "dielectric response", "method": {"name": "r²SCAN perturbation theory, at 0 K", "program": "dft", "known_error": "In our tests against measurements, in r²SCAN, electronic permittivities under 5, in transition metals' compounds, were typically 10% off (4 crystals), and static ones under 20 were 4% off (85, mostly measured at room temperature)."}, "notes": ["The indices and the reflectance, at normal incidence, hold well below the gap and above the vibrations, and the polarisability is by Clausius and Mossotti's relation. A single permittivity is a mean over directions, and the single index and the reflectance follow from the mean electronic permittivity. The principal indices are listed lowest first, and the birefringence is their spread.", "Tensors have x along a and y in the plane of a and b, and a Born tensor is that of the atom at its site's listed position, with a row for each direction of the field.", "The listed frequencies are harmonic, at Γ and transverse, with each degenerate set given once. Stability away from Γ wasn't calculated.", "The values leave out spin–orbit coupling.", "The remaining notes are on the crystal's structure and ground state.", "In a wide-gap oxide of Ti, V, Nb, Ta, Mo or W, the gap in r²SCAN is typically 0 to 15% below the measured edge of absorption, by our tests."], "values": {"static_permittivity": 11.1, "electronic_permittivity": 3.19, "ionic_permittivity": 7.87, "refractive_index": 1.79, "principal_refractive_indices": [1.766, 1.796, 1.796], "birefringence": 0.03, "reflectance_below_the_gap": 0.08, "electronic_polarisability_Å3_per_formula_unit": 14.0, "static_permittivity_tensor": [[11.1, 0, 0], [0, 11.1, 0], [0, 0, 10.9]], "electronic_permittivity_tensor": [[3.23, 0, 0], [0, 3.23, 0], [0, 0, 3.12]], "born_charges_e": [{"site": "K", "mean": 1.26, "tensor": [[1.19, 0, 0], [0, 1.19, 0], [0, 0, 1.39]]}, {"site": "Li", "mean": 0.98, "tensor": [[1.15, 0, 0], [0, 0.83, 0.27], [0, 0.16, 0.96]]}, {"site": "Ta", "mean": 5.57, "tensor": [[5.77, 0, 0], [0, 5.77, 0], [0, 0, 5.16]]}, {"site": "O", "mean": -2.12, "tensor": [[-2.42, 0.47, -0.73], [0.47, -1.87, 0.42], [-0.78, 0.45, -2.05]]}], "infrared_active_frequencies_cm-1": [103, 117, 229, 289, 336, 394, 399, 443, 501, 519, 536, 596], "permittivity_that_each_adds": [0.86, 0.82, 0.31, 2.12, 0.24, 0.16, 0.01, 0.89, 1.92, 0.52, 0.0, 0.02], "other_optical_frequencies_cm-1": [138, 266, 364, 386, 400, 421, 432, 465, 468, 537, 559, 564, 626, 734], "highest_polar_longitudinal_frequency_cm-1": 744}, "structure": {"cell": {"a": 8.191, "c": 7.188}, "sites": [["K", "3a", 0, 0, 0], ["Li", "18g", 0.3441, 0, 0.5], ["Ta", "3b", 0, 0, 0.5], ["O", "18h", 0.1187, 0.8813, 0.6531]], "relaxed_in": "r²SCAN", "starting_structure": "a calculated one from the Materials Project"}, "ground_state": {"method": "r²SCAN", "program": "dft", "energy_above_hull_meV_per_atom": 0, "magnetic_order": "none"}, "notes_on_the_results": {"notes": ["Of the 7.87 that the ions add to the mean permittivity, 2.12 comes from the vibration at 289 cm⁻¹ (kinetic energy 49% O, 32% Ta and 16% Li), 1.92 from that at 501 cm⁻¹ (56% Li and 43% O) and 0.89 from that at 443 cm⁻¹ (56% Li and 44% O). The lowest vibration that adds 0.1 or more is at 103 cm⁻¹ (85% K), and adds 0.86. The polar vibrations' mean frequency, weighted by what each adds and taken over inverse squares, is 204 cm⁻¹.", "The lowest optical vibration's kinetic energy is 85% K, and the highest one's 100% O.", "The structure's symmetry forbids piezoelectricity."]}, "run_times": {"this_property": ["r²SCAN DFPT Γ-point phonons, permittivity and Born charges with their ground state (14 atoms, 80 k-points, further k-points of its own for the field's response): 14 s on 16 vCPUs (AMD EPYC)."]}}